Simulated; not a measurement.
{"formula": "La2AgAl2", "space_group": "C2/m", "property": "plasma frequency and Fermi velocity", "method": {"name": "r²SCAN", "program": "The DFT code and BoltzTraP2 26.3.1", "known_error": "In our tests on 28 metals, its plasma frequencies missed the measured ones by 13% in the median and were mostly too high, most of all in the magnets Fe and FeSn, at 1.7 and 2.6 times the measured."}, "notes": ["BoltzTraP2 interpolated the bands from 1682 irreducible k-points. The sums over the Fermi surface are at 300 K, without spin–orbit coupling. The plasma frequency is Drude's, unscreened. All electrons are taken to have one mean free path λ, which isn't calculated. Correlations that make electrons heavier are left out."], "structure": {"cell": {"a": 12.028, "b": 4.816, "c": 9.467, "beta": 113.16}, "sites": [["La", "4i", 0.114, 0, 0.3945], ["La", "4i", 0.1469, 0, 0.0148], ["Ag", "4i", 0.2192, 0, 0.7315], ["Al", "4i", 0.4068, 0, 0.3437], ["Al", "4i", 0.4607, 0, 0.8454]], "relaxed_in": "r²SCAN", "starting_structure": "a calculated one from the Alexandria database"}, "values": {"plasma_frequency_eV": 2.68, "rms_fermi_velocity_1e5_m_per_s": 3.48, "resistivity_times_mean_free_path_1e-16_ohm_m2": 25.5, "lowest_plasma_frequency_eV": 2.48, "highest_plasma_frequency_eV": 2.92, "resistivity_times_mean_free_path_along_best_axis_1e-16_ohm_m2": 22.1, "resistivity_times_mean_free_path_along_worst_axis_1e-16_ohm_m2": 29.6}, "ground_state": {"method": "r²SCAN", "program": "dft", "energy_above_hull_meV_per_atom": 45, "magnetic_order": "none"}, "notes_on_the_results": {"notes": ["The plasma frequency is 2.92 eV along b, 2.62 along a and 2.48 normal to the ab plane, with a root mean square of 2.68. On their own k-mesh, these sums have 0.57 states per eV and atom at the Fermi level.", "The resistivity times λ is 22.1 × 10⁻¹⁶ Ω m² along b, 25.8 at 3° from a and 29.6 at 3° from the normal to the ab plane, with a harmonic mean of 25.5."]}, "run_times": {"this_property": ["r²SCAN single point with band energies, 7 runs (10 atoms, 192 k-points): from 6 s (bands at 85 k-points) to 41 s (bands at 320 k-points) on 16 vCPUs, summing to 3.0 min.", "BoltzTraP2, band interpolation and Boltzmann transport, 4 runs (10 atoms, 7 bands): from 2 s (85 irreducible k-points) to 12 s (1,682 irreducible k-points) on 4 vCPUs (AMD EPYC), summing to 19 s.", "Together these used 48 vCPU-minutes."]}}